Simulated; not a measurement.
{"formula": "Y6RuO12", "space_group": "R-3", "property": "effective masses", "method": {"name": "HSE06 without spin–orbit coupling or phonons, as the bare bands' conductivity masses, averaged over each edge's carriers at 300 K", "program": "dft"}, "notes": ["Coordinates of k are in the reciprocal axes of the conventional cell.", "The remaining notes are on the crystal's structure and ground state.", "r²SCAN can choose the wrong magnetic order, or give one to a crystal that really has none."], "caution": "Some of these results are doubtful; see the notes after them.", "structure": {"cell": {"a": 9.736, "c": 9.324}, "sites": [["Y", "18f", 0.0433, 0.2555, 0.6446], ["Ru", "3a", 0, 0, 0], ["O", "18f", 0.0328, 0.2241, 0.401], ["O", "18f", 0.0406, 0.1848, 0.889]], "relaxed_in": "r²SCAN", "starting_structure": "a calculated one from the Alexandria database"}, "values": {"electron_mass_mₑ": 3.9, "electron_mass_in_the_lightest_direction_mₑ": 3.6, "electron_mass_in_the_heaviest_direction_mₑ": 4.1, "electron_density_of_states_mass_mₑ": 2.6, "effective_density_of_conduction_states_at_300_K_per_cm3": 1.1e+20, "hole_mass_mₑ": 3.1, "hole_mass_in_the_lightest_direction_mₑ": 2.8, "hole_mass_in_the_heaviest_direction_mₑ": 3.7, "hole_density_of_states_mass_mₑ": 3.7, "effective_density_of_valence_states_at_300_K_per_cm3": 1.8e+20}, "ground_state": {"method": "r²SCAN", "program": "dft", "energy_above_hull_meV_per_atom": 14, "magnetic_order": "ferromagnetic", "kind_of_order_is_decided_in_this_method": false}, "notes_on_the_results": {"notes": ["Electrons at 300 K, from the DFT code's levels in HSE06, without spin–orbit coupling, which isn't set up here for magnets. The sums are on a k-mesh of 800 points, which is filled where there are carriers. HSE06's levels were found at 693 distinct points, and give a gap of 1.08 eV. The electrons lie in one valley at the zone-boundary point k = (0.5, 0, 0.5).", "Over all their valleys, the conductivity mass is 4.06 mₑ in the ab plane and 3.57 along c, with a harmonic mean of 3.88. The density-of-states mass is 2.64 mₑ, and so the complexity factor is 0.6, which is that mass over the conductivity mass's harmonic mean in all three directions, both unrounded, to the power 3/2. Among the calculated states within 0.1 eV of the edge, the next band of its spin lies at least 3.77 eV higher at the same wavevector.", "The electrons' edge is of the majority spin. The density-of-states mass is that of one band with both spins which would hold as many carriers. The masses are averaged over any magnetic domains, with the moments held in their order, which a real crystal may have lost at 300 K.", "Holes at 300 K, from the DFT code's levels in HSE06, without spin–orbit coupling, which isn't set up here for magnets. The sums are on a k-mesh of 1,200 points, which is filled where there are carriers. HSE06's levels were found at 1,181 distinct points, and give a gap of 1.08 eV. Of the holes, 49% lie in one valley at the zone-boundary point k = (0.5, 0, 0.5), 35% in one valley at the zone-boundary point k = (0.5, 0, 0.5), 0.01 eV further from the gap and 16% in one valley at the zone-boundary point k = (0.5, 0, 0.5), 0.03 eV further from the gap.", "Over all their valleys, the conductivity mass is 2.82 mₑ in the ab plane and 3.65 along c, with a harmonic mean of 3.05. The density-of-states mass is 3.71 mₑ, and so the complexity factor is 1.3, which is that mass over the conductivity mass's harmonic mean in all three directions, both unrounded, to the power 3/2. Somewhere among the calculated states within 0.1 eV of the edge and the valleys within 0.2 eV, the band meets the next of its spin.", "HSE06 can misplace one valley against another by 0.1 eV. The assured values, the least that are left with any one moved that far, though none beyond 0.2 eV is moved towards the edge, are 2.33 mₑ for the density-of-states mass and 0.5 for the complexity factor. With such a move either way, of the farther valleys too, or with none, the conductivity mass is estimated at 2.56 to 3.76 mₑ in whichever direction is then lightest, and 3.40 to 4.05 in the heaviest.", "The holes' edge is of the majority spin. The density-of-states mass is that of one band with both spins which would hold as many carriers. The masses are averaged over any magnetic domains, with the moments held in their order, which a real crystal may have lost at 300 K.", "HSE06 can hold up moments and open a false gap in a compound of a 4d or 5d metal that is really a metal, as many ruthenates and molybdates are.", "Real carriers in bands so narrow often hop as small polarons, which are left out.", "The remaining notes are on the crystal's structure and ground state.", "The magnetic order is undecided, since the lowest states are too close to rank with confidence.", "A distortion to a lower symmetry strains the crystal by up to 0.7% and shifts atoms by up to 0.04 Å, which is averaged out in the structure that is given.", "Without a U, the gap in r²SCAN of a compound with moments on an open d shell can be several times too narrow.", "The ground state leaves out spin–orbit coupling, which is strong on Ru, and can change or remove the moments, and with them the order and any gap."], "on_the_method": {"known_error": "We have no test on magnets or on bands so narrow, and in our tests on 15 crystals without moments and with gaps over 1 eV, HSE06's electron masses were typically 10% from the measured ones, while holes' are less sure."}}, "run_times": {"this_property": ["HSE06 single point with band energies, 127 runs (19 atoms, 36 k-points, spin-polarised): from 3.6 min (bands at 3 k-points) to 25 min (bands at 16 k-points) on 16 vCPUs, summing to 19 h."]}}